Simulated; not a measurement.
{"formula": "LiPbP3O9", "space_group": "P-1", "property": "band gap under pressure", "method": {"name": "r²SCAN, from cells of slightly less and more volume with the shape and atoms relaxed, at 0 K", "program": "dft", "known_error": "In our tests of r²SCAN on nine mostly stiff crystals without moments, the gap's dE/d ln V was on average 1.0 eV from the measured one and its dE/dP 7 meV per GPa, though a soft crystal's error per GPa can be many times that."}, "notes": ["The slopes leave out spin–orbit coupling, which can change them.", "The remaining notes are on the crystal's structure and ground state.", "The gap in r²SCAN is typically 20 to 30% too narrow, by our tests.", "With spin–orbit coupling a gap in r²SCAN is usually too narrow, so it needn't be nearer the real one than the gap without."], "caution": "Some of these results are doubtful; see the notes after them.", "structure": {"cell": {"a": 6.793, "b": 7.267, "c": 7.432, "alpha": 83.64, "beta": 79.53, "gamma": 82.07}, "sites": [["Li", "2i", 0.04, 0.1739, 0.1724], ["Pb", "2i", 0.4754, 0.7699, 0.8476], ["P", "2i", 0.0857, 0.6132, 0.2163], ["P", "2i", 0.2664, 0.842, 0.4395], ["P", "2i", 0.3489, 0.2808, 0.7719], ["O", "2i", 0.1262, 0.7464, 0.0491], ["O", "2i", 0.1415, 0.4098, 0.2027], ["O", "2i", 0.1494, 0.3517, 0.6924], ["O", "2i", 0.18, 0.6675, 0.3829], ["O", "2i", 0.2047, 0.8498, 0.6417], ["O", "2i", 0.233, 0.0095, 0.3103], ["O", "2i", 0.3243, 0.1138, 0.908], ["O", "2i", 0.4332, 0.4334, 0.8417], ["O", "2i", 0.4922, 0.2255, 0.5839]], "relaxed_in": "r²SCAN", "starting_structure": "a measured one from the Crystallography Open Database"}, "values": {"gap_slope_with_pressure_meV_per_GPa": -5.1, "gap_slope_with_log_volume_eV": 0.22, "least_direct_gap_slope_with_log_volume_eV": 0.35, "hydrostatic_bulk_modulus_GPa": 42.5}, "ground_state": {"method": "r²SCAN", "program": "dft", "energy_above_hull_meV_per_atom": 1, "band_gap_eV": 5.24, "band_gap_with_spin_orbit_eV": 4.76, "magnetic_order": "none"}, "notes_on_the_results": {"notes": ["With 2% less and more volume (steps of 0.02 in ln V), and the shape and atoms relaxed, the pressure changes by +0.91 and −0.79 GPa, which is a bulk modulus of 42.5 GPa. Each 1% of volume changes a by 0.11%, b by 0.32% and c by 0.54%, and the angles too.", "The r²SCAN gap changes by −3 meV when squeezed and by +6 meV when stretched, so dE/d ln V is 0.22 eV and dE/dP is −5.1 meV per GPa. The two sides differ, so that slope is rough.", "The least direct gap changes by −6 meV when squeezed and by +8 meV when stretched, so its dE/d ln V is 0.35 eV and its dE/dP is −8.3 meV per GPa.", "A slope of under 1 eV in the volume is within the method's error, so even its sign is unsure."]}, "run_times": {"this_property": ["r²SCAN relaxation in a fixed cell, 11 runs (28 atoms, 120 k-points): from 32 s (4 steps) to 94 s (9 steps) on 16 vCPUs (AMD EPYC), summing to 10 min.", "r²SCAN single point with band energies, 3 runs (28 atoms, 36 k-points): from 14 s (bands at 70 k-points) to 17 s (bands at 71 k-points) on 16 vCPUs (AMD EPYC), summing to 48 s.", "Together these used 2.9 vCPU-hours."]}}